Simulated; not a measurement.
{"formula": "SrTiSiO5", "space_group": "C2/c", "property": "dielectric response", "method": {"name": "r²SCAN perturbation theory, at 0 K", "program": "dft"}, "notes": ["The indices and the reflectance, at normal incidence, hold well below the gap and above the vibrations, and the polarisability is by Clausius and Mossotti's relation. A single permittivity is a mean over directions, and the single index and the reflectance follow from the mean electronic permittivity. The principal indices are listed lowest first, and the birefringence is their spread.", "Tensors have x along a and y in the plane of a and b, and a Born tensor is that of the atom at its site's listed position, with a row for each direction of the field. An element's sites are numbered in the structure's order.", "The listed frequencies are harmonic, at Γ and transverse, with each degenerate set given once. Stability away from Γ wasn't calculated.", "The remaining notes are on the crystal's structure and ground state.", "In a wide-gap oxide of Ti, V, Nb, Ta, Mo or W, the gap in r²SCAN is typically 0 to 15% below the measured edge of absorption, by our tests."], "caution": "Some of these results are doubtful; see the notes after them.", "values": {"static_permittivity": null, "electronic_permittivity": 4.13, "ionic_permittivity": null, "refractive_index": 2.03, "principal_refractive_indices": [1.948, 1.964, 2.178], "birefringence": 0.23, "reflectance_below_the_gap": 0.116, "electronic_polarisability_Å3_per_formula_unit": 11.9, "static_permittivity_tensor": null, "electronic_permittivity_tensor": [[3.9, 0, -0.3], [0, 3.86, 0], [-0.3, 0, 4.64]], "born_charges_e": [{"site": "Sr", "mean": 2.5, "tensor": [[2.52, 0, 0.11], [0, 2.71, 0], [0.17, 0, 2.26]]}, {"site": "Ti", "mean": 6.22, "tensor": [[5.53, 0.03, -1.47], [0.55, 4.86, 0.09], [-0.97, 1.22, 8.26]]}, {"site": "Si", "mean": 3.71, "tensor": [[3.46, 0, 0.84], [0, 4.14, 0], [-0.18, 0, 3.53]]}, {"site": "O1", "mean": -3.25, "tensor": [[-2.01, 0, 2.14], [0, -1.75, 0], [2.05, 0, -5.97]]}, {"site": "O2", "mean": -2.24, "tensor": [[-1.86, 0.23, 0.13], [0.19, -2.81, -0.75], [0.21, -0.74, -2.06]]}, {"site": "O3", "mean": -2.35, "tensor": [[-2.9, -0.73, -0.94], [-0.77, -2.17, -0.42], [-0.74, -0.45, -1.97]]}], "infrared_active_frequencies_cm-1": [73, 83, 173, 173, 206, 232, 255, 267, 280, 281, 323, 344, 349, 413, 442, 462, 482, 521, 541, 593, 821, 845, 852, 861], "permittivity_that_each_adds": null, "other_optical_frequencies_cm-1": [71, 120, 156, 174, 241, 262, 309, 309, 326, 346, 381, 418, 477, 533, 541, 559, 750, 840, 858, 879, 966], "highest_polar_longitudinal_frequency_cm-1": 983}, "structure": {"cell": {"a": 6.701, "b": 8.917, "c": 7.115, "beta": 113.64}, "sites": [["Sr", "4e", 0, 0.3314, 0.25], ["Ti", "4a", 0, 0, 0], ["Si", "4e", 0, 0.6858, 0.25], ["O", "4e", 0, 0.0611, 0.25], ["O", "8f", 0.0929, 0.2091, 0.6133], ["O", "8f", 0.1892, 0.4262, 0.9047]], "relaxed_in": "r²SCAN", "starting_structure": "a calculated one from the Alexandria database"}, "ground_state": {"method": "r²SCAN", "program": "dft", "energy_above_hull_meV_per_atom": 4, "magnetic_order": "none"}, "notes_on_the_results": {"notes": ["The static permittivity is too unsure to count as a result. It rests on a polar vibration so soft, at 73 cm⁻¹, that a small error in the forces would change it by more than a fifth. As calculated, the static permittivity would be 14.5 along b, and from 20.9 to 282 in the plane of a and c, with a mean of 106. The polar vibrations' mean frequency, weighted by what each adds and taken over inverse squares, is only roughly 78 cm⁻¹.", "The lowest optical vibration's kinetic energy is 91% Sr, and the highest one's 73% O and 27% Si.", "The structure's symmetry forbids piezoelectricity."], "on_the_method": {"known_error": "In our tests against measurements, in r²SCAN, electronic permittivities under 5, in transition metals' compounds, were typically 10% off (4 crystals)."}}, "run_times": {"this_property": ["r²SCAN DFPT Γ-point phonons, permittivity and Born charges with their ground state (16 atoms, 48 k-points, further k-points of its own for the field's response): 31 s on 16 vCPUs (AMD EPYC).", "r²SCAN DFPT Γ-point phonons with their ground state (16 atoms, 192 k-points): 63 s on 16 vCPUs (AMD EPYC).", "Together these used 25 vCPU-minutes."]}}